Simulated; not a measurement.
{"formula": "TiNiPtIn", "space_group": "F-43m", "property": "plasma frequency and Fermi velocity", "method": {"name": "r²SCAN", "program": "The DFT code and BoltzTraP2 26.3.1", "known_error": "In our tests on 28 metals, its plasma frequencies missed the measured ones by 13% in the median and were mostly too high, most of all in the magnets Fe and FeSn, at 1.7 and 2.6 times the measured."}, "notes": ["BoltzTraP2 interpolated the bands from 120 irreducible k-points. The sums over the Fermi surface are at 300 K, without spin–orbit coupling. The plasma frequency is Drude's, unscreened. All electrons are taken to have one mean free path λ, which isn't calculated. Correlations that make electrons heavier are left out."], "structure": {"cell": {"a": 6.272}, "sites": [["Ti", "4a", 0, 0, 0], ["Ni", "4c", 0.25, 0.25, 0.25], ["Pt", "4d", 0.75, 0.75, 0.75], ["In", "4b", 0.5, 0.5, 0.5]], "relaxed_in": "r²SCAN", "starting_structure": "a calculated one from the Open Quantum Materials Database"}, "values": {"plasma_frequency_eV": 3.99, "rms_fermi_velocity_1e5_m_per_s": 3.4, "resistivity_times_mean_free_path_1e-16_ohm_m2": 10.9}, "ground_state": {"method": "r²SCAN", "program": "dft", "energy_above_hull_meV_per_atom": 103, "magnetic_order": "none"}, "notes_on_the_results": {"notes": ["On their own k-mesh, these sums have 0.81 states per eV and atom at the Fermi level."]}, "run_times": {"this_property": ["r²SCAN single point with band energies, 3 runs (4 atoms, 9×9×9 k-mesh): from 12 s (bands at 320 k-points) to 18 s (bands at 120 k-points) on 4 vCPUs, summing to 45 s.", "BoltzTraP2, band interpolation and Boltzmann transport, 2 runs (4 atoms, 4 bands): 4 s (120 irreducible k-points) and 5 s (56 irreducible k-points) on 4 vCPUs (AMD EPYC).", "Together these used 3.6 vCPU-minutes."]}}